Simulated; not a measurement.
{"formula": "Ca4MgAg3", "space_group": "P4/mmm", "property": "plasma frequency and Fermi velocity", "method": {"name": "r²SCAN", "program": "The DFT code and BoltzTraP2 26.3.1", "known_error": "In our tests on 28 metals, its plasma frequencies missed the measured ones by 13% in the median and were mostly too high, most of all in the magnets Fe and FeSn, at 1.7 and 2.6 times the measured."}, "notes": ["BoltzTraP2 interpolated the bands from 1620 irreducible k-points. The sums over the Fermi surface are at 300 K, without spin–orbit coupling. The plasma frequency is Drude's, unscreened. All electrons are taken to have one mean free path λ, which isn't calculated. Correlations that make electrons heavier are left out."], "values": {"plasma_frequency_eV": 5.67, "rms_fermi_velocity_1e5_m_per_s": 6.15, "resistivity_times_mean_free_path_1e-16_ohm_m2": 10.6, "lowest_plasma_frequency_eV": 5.51, "highest_plasma_frequency_eV": 5.75, "resistivity_times_mean_free_path_along_best_axis_1e-16_ohm_m2": 10.5, "resistivity_times_mean_free_path_along_worst_axis_1e-16_ohm_m2": 10.8}, "structure": {"cell": {"a": 5.27, "c": 7.593}, "sites": [["Ca", "4i", 0, 0.5, 0.2608], ["Mg", "1a", 0, 0, 0], ["Ag", "1b", 0, 0, 0.5], ["Ag", "1c", 0.5, 0.5, 0], ["Ag", "1d", 0.5, 0.5, 0.5]], "relaxed_in": "r²SCAN", "starting_structure": "a calculated one from the Alexandria database"}, "ground_state": {"method": "r²SCAN", "program": "dft", "energy_above_hull_meV_per_atom": 68, "magnetic_order": "none"}, "notes_on_the_results": {"notes": ["The plasma frequency is 5.75 eV in the ab plane and 5.51 along c, with a root mean square of 5.67. On their own k-mesh, these sums have 0.86 states per eV and atom at the Fermi level.", "The resistivity times λ is 10.5 × 10⁻¹⁶ Ω m² in the ab plane and 10.8 along c, with a harmonic mean of 10.6."]}, "run_times": {"this_property": ["r²SCAN single point with band energies, 2 runs (8 atoms, 216 k-points): 19 s (bands at 50 k-points) and 28 s (bands at 105 k-points) on 4 vCPUs (AMD EPYC).", "r²SCAN single point with band energies, 8 runs (8 atoms, 216 k-points): from 16 s (bands at 655 k-points) to 21 s (bands at 320 k-points) on 16 vCPUs (AMD EPYC), summing to 2.3 min.", "BoltzTraP2, band interpolation and Boltzmann transport, 5 runs (8 atoms, 6 bands): from 8 s (50 irreducible k-points) to 27 s (1,620 irreducible k-points) on 4 vCPUs (AMD EPYC), summing to 68 s.", "Together these used 45 vCPU-minutes."]}}